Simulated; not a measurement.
{"formula": "Ag2Cr2O7", "space_group": "C2/m", "property": "effective masses", "method": {"name": "r²SCAN without spin–orbit coupling or phonons, as the bare bands' conductivity masses, averaged over each edge's carriers at 300 K", "program": "The DFT code and BoltzTraP2 26.3.1", "known_error": "We have no test on the edges of a gap that may lie between d levels, whose masses depend strongly on the functional."}, "notes": ["A carrier's mass is the harmonic mean over directions.", "The distance to the next band is the least at one k-point, among the states within 0.1 eV of the edge.", "Coordinates of k are in the reciprocal axes of the conventional cell.", "The remaining notes are on the crystal's structure and ground state.", "The gap in r²SCAN is typically 20 to 30% too narrow, by our tests."], "caution": "Some of these results are doubtful; see the notes after them.", "values": {"electron_mass_mₑ": 2.3, "electron_masses_by_direction_mₑ": {"at 7° from [10−1]": 1.3, "at 22° from the normal to the ab plane": 2.9, "along b": 4.8}, "electron_density_of_states_mass_mₑ": 4.6, "effective_density_of_conduction_states_at_300_K_per_cm3": 2.5e+20, "conduction_bottom_at": "near k = (0.5, 0, −0.21)", "distance_to_the_next_conduction_band_eV": 0.16, "hole_mass_mₑ": 1.9, "hole_masses_by_direction_mₑ": {"at 24° from the normal to the ab plane": 0.83, "along b": 3.9, "at 5° from [10−1]": 8.9}, "hole_density_of_states_mass_mₑ": 5.7, "effective_density_of_valence_states_at_300_K_per_cm3": 3.4e+20, "valence_top_at": "zone-boundary point k = (0, 0, 0.5)", "distance_to_the_next_valence_band_eV": 0.38}, "structure": {"cell": {"a": 7.337, "b": 9.063, "c": 4.885, "beta": 103.05}, "sites": [["Ag", "4g", 0, 0.3042, 0], ["Cr", "4i", 0.2157, 0, 0.4097], ["O", "2c", 0, 0, 0.5], ["O", "4i", 0.3775, 0, 0.6987], ["O", "8j", 0.23, 0.147, 0.2245]], "relaxed_in": "r²SCAN", "starting_structure": "a calculated one from the Alexandria database"}, "ground_state": {"method": "r²SCAN", "program": "dft", "energy_above_hull_meV_per_atom": 0, "magnetic_order": "none"}, "notes_on_the_results": {"notes": ["The gap of these bands, 1.12 eV, is well under HSE06's with spin–orbit coupling, 1.98, but HSE06 can overstate the gaps of such compounds, so either may be the nearer.", "The remaining notes are on the crystal's structure and ground state.", "The crystal's relaxation moved far from the starting structure.", "The crystal's relaxation began in space group C2/c with 22 atoms in the primitive cell, and ended within 0.03 Å of the higher symmetry of space group C2/m."]}, "run_times": {"this_property": ["r²SCAN single point with band energies, 2 runs (11 atoms, 60 k-points): 7 s (bands at 1 k-point) and 15 s (bands at 116 k-points) on 4 vCPUs (AMD EPYC).", "r²SCAN single point with band energies, 4 runs (11 atoms, 60 k-points): from 8 s (bands at 271 k-points) to 38 s (bands at 320 k-points) on 16 vCPUs, summing to 65 s.", "BoltzTraP2, band interpolation and Boltzmann transport (11 atoms, 5 bands, 639 irreducible k-points): 8 s on 4 vCPUs (AMD EPYC).", "Together these used 19 vCPU-minutes."]}}